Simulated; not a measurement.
{"series": "added O (1/2 for each (1×1) cell), on bare (110) faces of the class: compound semiconductor", "what_changes": "the material, and with it the slab's cell and thickness", "about": "These values are gathered from the members' own records, and the series may have further members that aren't given here. A pair of members is compared in the methods that have both. The methods disagree on it if two put it in opposite orders, each by more than any stated margin, and it's otherwise too close to tell if one is within that margin. Signs are counted likewise. A percentage is null where the mean size is within the margin. Agreement between methods doesn't show that they're right.", "quantities": [{"quantity": "the mean energy of 1/2 O₂(g) → O(surface), in eV", "methods_and_checks": ["r²SCAN+rVV10, on the lowest structures that a search on learned potentials and DFT's relaxations found. A mean or a change counts from the starting surface. RPBE, rev-vdW-DF2 and HSE06 are single points on the r²SCAN+rVV10 structures and lattice, and of those only rev-vdW-DF2 has dispersion. The cell keeps the untreated lattice, so a modified layer can be strained. Energies have no zero-point, thermal or spin–orbit terms, and none is a barrier. Against measurements, r²SCAN+rVV10 overbound atoms on metals by a mean 12% of their bonds (28% for halogens), where RPBE erred by 5%, and its shifts of levels were off by 38%. Both missed our marks. No binding energy was checked on a semiconductor."], "members": [{"member": "bare GaAs(110), at 2.2 per nm²", "note": "Back bonds broken in the cell: 3. Added atoms that lie beneath a neighbour: 2. Atoms other than H, N, O, S and halogens that lie over 1.2 Å from the starting places that they best match: 1 As (up to 3.6 Å; 1 lifted by over 1.5 Å, and at most 1.6).", "r²SCAN+rVV10": -2.56, "RPBE": -2.19, "rev-vdW-DF2": -2.52, "HSE06": -2.36}, {"member": "bare InP(110), at 2.0 per nm²", "note": "Back bonds broken in the cell: 3. Added atoms that lie beneath a neighbour: 0. Atoms other than H, N, O, S and halogens that lie over 1.2 Å from the starting places that they best match: 1 P (up to 3.5 Å; 1 lifted by over 1.5 Å, and at most 1.7).", "r²SCAN+rVV10": -2.87, "RPBE": -2.47, "rev-vdW-DF2": -2.79, "HSE06": -2.65}], "agreement": {"margin": 0.03, "all methods": {"on_each_member's_sign": {"agree": 2, "disagree": 0}, "on_each_pair's_order": {"agree": 1, "disagree": 0}}, "RPBE against r²SCAN+rVV10": {"on_each_member's_sign": {"agree": 2, "disagree": 0}, "on_each_pair's_order": {"agree": 1, "disagree": 0}, "mean_difference": 0.385, "mean_absolute_difference_as_percent_of_the_mean_size": 14.2, "mean_absolute_difference_in_changes_between_members_as_percent_of_their_mean_size": 9.7}, "rev-vdW-DF2 against r²SCAN+rVV10": {"on_each_member's_sign": {"agree": 2, "disagree": 0}, "on_each_pair's_order": {"agree": 1, "disagree": 0}, "mean_difference": 0.06, "mean_absolute_difference_as_percent_of_the_mean_size": 2.2, "mean_absolute_difference_in_changes_between_members_as_percent_of_their_mean_size": 12.9}, "HSE06 against r²SCAN+rVV10": {"on_each_member's_sign": {"agree": 2, "disagree": 0}, "on_each_pair's_order": {"agree": 1, "disagree": 0}, "mean_difference": 0.21, "mean_absolute_difference_as_percent_of_the_mean_size": 7.7, "mean_absolute_difference_in_changes_between_members_as_percent_of_their_mean_size": 6.5}}}, {"quantity": "the rise of the vacuum level over the slab's inside, in eV", "methods_and_checks": ["r²SCAN+rVV10, on the lowest structures that a search on learned potentials and DFT's relaxations found. A mean or a change counts from the starting surface. RPBE, rev-vdW-DF2 and HSE06 are single points on the r²SCAN+rVV10 structures and lattice, and of those only rev-vdW-DF2 has dispersion. The cell keeps the untreated lattice, so a modified layer can be strained. Energies have no zero-point, thermal or spin–orbit terms, and none is a barrier. Against measurements, r²SCAN+rVV10 overbound atoms on metals by a mean 12% of their bonds (28% for halogens), where RPBE erred by 5%, and its shifts of levels were off by 38%. Both missed our marks. No binding energy was checked on a semiconductor. A rebuilt layer's shift of levels depends on the structure that its search ended in, which all the methods share. In 76 such layers a second search moved it by a mean 22% (0.24 eV) in r²SCAN+rVV10, and by up to 2 eV, with a change of sign. It moved 78 plain overlayers' shifts by a mean 4%, and seven of those by 0.05 to 0.5 eV."], "members": [{"member": "bare GaAs(110), at 2.2 per nm²", "r²SCAN+rVV10": -0.14, "RPBE": -0.12, "rev-vdW-DF2": -0.12, "HSE06": -0.15}, {"member": "bare InP(110), at 2.0 per nm²", "r²SCAN+rVV10": 0.01, "RPBE": 0.01, "rev-vdW-DF2": 0.01, "HSE06": 0.0}], "agreement": {"margin": 0.03, "all methods": {"on_each_member's_sign": {"agree": 1, "disagree": 0, "too_close_to_tell": 1}, "on_each_pair's_order": {"agree": 1, "disagree": 0}}, "RPBE against r²SCAN+rVV10": {"on_each_member's_sign": {"agree": 1, "disagree": 0, "too_close_to_tell": 1}, "on_each_pair's_order": {"agree": 1, "disagree": 0}, "mean_difference": 0.01, "mean_absolute_difference_as_percent_of_the_mean_size": 13.3, "mean_absolute_difference_in_changes_between_members_as_percent_of_their_mean_size": 13.3}, "rev-vdW-DF2 against r²SCAN+rVV10": {"on_each_member's_sign": {"agree": 1, "disagree": 0, "too_close_to_tell": 1}, "on_each_pair's_order": {"agree": 1, "disagree": 0}, "mean_difference": 0.01, "mean_absolute_difference_as_percent_of_the_mean_size": 13.3, "mean_absolute_difference_in_changes_between_members_as_percent_of_their_mean_size": 13.3}, "HSE06 against r²SCAN+rVV10": {"on_each_member's_sign": {"agree": 1, "disagree": 0, "too_close_to_tell": 1}, "on_each_pair's_order": {"agree": 1, "disagree": 0}, "mean_difference": -0.01, "mean_absolute_difference_as_percent_of_the_mean_size": 13.3, "mean_absolute_difference_in_changes_between_members_as_percent_of_their_mean_size": 0.0}}}]}